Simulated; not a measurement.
{"formula": "RbPdH3", "space_group": "P6_3/mmc", "property": "plasma frequency and Fermi velocity", "method": {"name": "r²SCAN", "program": "The DFT code and BoltzTraP2 26.3.1", "known_error": "In our tests on 28 metals, its plasma frequencies missed the measured ones by 13% in the median and were mostly too high, most of all in the magnets Fe and FeSn, at 1.7 and 2.6 times the measured."}, "caution": "Some of these results are doubtful; see the notes after them.", "structure": {"cell": {"a": 5.976, "c": 5.25}, "sites": [["Rb", "2c", "1/3", "2/3", 0.25], ["Pd", "2a", 0, 0, 0], ["H", "6h", 0.8807, 0.7614, 0.25]], "relaxed_in": "r²SCAN", "starting_structure": "a calculated one, made by putting other elements into a structure from the Materials Project or the Crystallography Open Database and relaxing it with the learned potential PET-OMat"}, "values": {"plasma_frequency_eV": null, "rms_fermi_velocity_1e5_m_per_s": null, "resistivity_times_mean_free_path_1e-16_ohm_m2": null}, "ground_state": {"method": "r²SCAN", "program": "dft", "energy_above_hull_meV_per_atom": 36, "magnetic_order": "none"}, "notes_on_the_results": {"notes": ["The sums over the Fermi surface are at 300 K, without spin–orbit coupling. The plasma frequency is Drude's, unscreened. All electrons are taken to have one mean free path λ, which isn't calculated. Correlations that make electrons heavier are left out. The figures below failed a check, so they are only a guide, and aren't given as values.", "The plasma frequency is 0.60 eV in the ab plane and 5.17 along c, with a root mean square of 3.02. The root-mean-square velocity is 6.70 × 10⁵ m/s. On their own k-mesh, these sums have 0.13 states per eV and atom at the Fermi level.", "The resistivity times λ is 596 × 10⁻¹⁶ Ω m² in the ab plane and 13.8 along c, with a harmonic mean of 39.5.", "These figures aren't settled: between the two densest k-meshes that were used, the lowest, the middle and the highest plasma frequency differ by 0.02, 0.02 and 0.36 eV, and their root mean square by 7%.", "These figures fail our check of the slopes at some points, where the interpolated ones are about 10% too shallow."]}, "run_times": {"this_property": ["r²SCAN single point with band energies (10 atoms, 392 k-points, bands at 50 k-points): 11 s on 4 vCPUs (Intel Xeon).", "r²SCAN single point with band energies, 17 runs (10 atoms, 392 k-points): from 5 s (bands at 320 k-points) to 37 s (bands at 2,613 k-points) on 16 vCPUs (Intel Xeon), summing to 4.0 min.", "BoltzTraP2, band interpolation and Boltzmann transport, 5 runs (10 atoms, 4 bands): from 3 s (112 irreducible k-points) to 20 s (1,728 irreducible k-points) on 4 vCPUs, summing to 35 s.", "BoltzTraP2, band interpolation and Boltzmann transport, 2 runs (10 atoms, 4 bands): 2.4 min (4,784 irreducible k-points) and 20 min (13,068 irreducible k-points) on 32 vCPUs (Intel Xeon).", "Together these used 13 vCPU-hours."]}}